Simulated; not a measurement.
{"formula": "NaOH·H2O", "space_group": "Pbca", "property": "orbital make-up of the electronic states", "method": {"name": "r²SCAN+rVV10, with Löwdin's projections of the states", "program": "our DFT code", "known_error": "In our tests on 61 crystals, our DFT code and VASP agreed within 0.05 eV on a centre and 1 point on a share nine times in ten, but another choice of orbitals often changes a share by 10 to 60% of itself, and typically moves a centre by 0.1 eV, or by 0.3 for an early metal's d and 0.7 for a metal's p."}, "notes": ["Our DFT code projects the states on free atoms' orbitals, made orthogonal by Löwdin's method, and our own script averages over energy, so counts and shares are approximate.", "A shell's centre is the mean energy of the middle 80% of its filled states, over all its element's atoms, and its marks are the means around their 10% and 90% points. Its count includes its share of the bonds, so a formally empty shell has one too.", "What a shell has below the lowest energy that is counted, as in the 2s bands of N, O and F, is left out, so its count can be short.", "Energies are from the valence-band top, and states are counted down to −12 eV. A shell may have gaps between its marks, so its centre is a mean and needn't be a level. Weight in a distant band can pull a mark far out, and the centre too.", "The shares of the highest filled and the lowest empty state are means over any states that are degenerate with them. Those within 0.3 eV can differ, since a flatter band nearby can outweigh that state.", "The remaining notes are on the crystal's structure and ground state.", "The gap in r²SCAN+rVV10 is typically 20 to 30% too narrow, by our tests."], "caution": "Some of these results are doubtful; see the notes after them.", "values": {"filled_shells": {"O 2p": {"electrons_per_atom": 5.1, "centre_eV": -2.16, "lower_mark_eV": -6.3, "upper_mark_eV": -0.2}, "H 1s": {"electrons_per_atom": 0.4, "centre_eV": -5.67, "lower_mark_eV": -7.1, "upper_mark_eV": -3.2}}, "shares_within_0.3_eV_of_the_valence_band_top_percent": {"O 2p": 98, "the rest": 2}, "shares_within_0.3_eV_of_the_conduction_band_bottom_percent": {"H 1s": 17, "O 2p": 3, "the rest": 80}, "shares_of_the_highest_filled_state_percent": {"O 2p": 98, "the rest": 1}, "shares_of_the_lowest_empty_state_percent": {"H 1s": 16, "O 2p": 1, "the rest": 83}}, "structure": {"cell": {"a": 5.877, "b": 11.24, "c": 6.185}, "sites": [["Na", "8c", 0.2166, 0.0541, 0.1383], ["O", "8c", 0.0397, 0.6123, 0.8663], ["O", "8c", 0.1347, 0.6322, 0.4567], ["H", "8c", 0.049, 0.6337, 0.7089], ["H", "8c", 0.1154, 0.131, 0.5733], ["H", "8c", 0.1184, 0.7161, 0.4237]], "relaxed_in": "r²SCAN+rVV10", "starting_structure": "a calculated one from the Materials Project"}, "ground_state": {"method": "r²SCAN+rVV10", "program": "our DFT code", "energy_above_hull_meV_per_atom": 0, "magnetic_order": "none"}, "notes_on_the_results": {"notes": ["The rest of the states lies in shells that aren't named, such as most elements' outer s, or in no orbital, as between the atoms. At the conduction-band bottom it is so large that the named shells are a poor description. Most metals' empty p shells aren't projected on, so their neighbours' counts and shares take in part of that weight."]}, "run_times": {"this_property": ["Our DFT code, r²SCAN+rVV10 single point with density of states (48 atoms, 60 k-points, 450-point k-mesh for the density of states): 43 s on 16 vCPUs (AMD EPYC)."]}}